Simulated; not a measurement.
{"formula": "Li2NiP2", "space_group": "P4/mbm", "property": "orbital make-up of the electronic states", "method": {"name": "r²SCAN, with Löwdin's projections of the states", "program": "our DFT code", "known_error": "In our tests on 61 crystals, our DFT code and VASP agreed within 0.05 eV on a centre and 1 point on a share nine times in ten, but another choice of orbitals often changes a share by 10 to 60% of itself, and typically moves a centre by 0.1 eV, or by 0.3 for an early metal's d and 0.7 for a metal's p."}, "notes": ["Our DFT code projects the states on free atoms' orbitals, made orthogonal by Löwdin's method, and our own script averages over energy, so counts and shares are approximate.", "A shell's centre is the mean energy of the middle 80% of its filled states, over all its element's atoms, and its marks are the means around their 10% and 90% points. Its count includes its share of the bonds, so a formally empty shell has one too.", "Energies are from the Fermi level, and states are counted down to −12 eV, or −17 for P 3p. A shell may have gaps between its marks, so its centre is a mean and needn't be a level. Weight in a distant band can pull a mark far out, and the centre too.", "Densities of states are of both spins, and are converged to about 5%, except beside narrow peaks and in dips. Those at the Fermi level are averaged over about 0.1 eV, so beside a steep edge they take in its tail.", "The rest of the states lies in shells that aren't named, such as most elements' outer s, or in no orbital, as between the atoms. Most metals' empty p shells aren't projected on, so their neighbours' counts and shares take in part of that weight."], "values": {"filled_shells": {"Ni 3d": {"electrons_per_atom": 8.9, "centre_eV": -2.82, "lower_mark_eV": -4.8, "upper_mark_eV": -1.5}, "P 3p": {"electrons_per_atom": 4.0, "centre_eV": -4.4, "lower_mark_eV": -8.0, "upper_mark_eV": -1.6}}, "states_at_the_fermi_level_per_eV_per_atom": 0.29, "mean_states_per_eV_per_atom_in_ranges_from_the_fermi_level": {"−1.5 to 0 eV": 0.23, "−0.3 to 0 eV": 0.27, "0 to 0.3 eV": 0.3, "0 to 1.5 eV": 0.22}, "shares_at_the_fermi_level_percent": {"P 3p": 45, "Ni 3d": 38, "the rest": 17}, "states_at_the_fermi_level_per_eV_per_atom_of_its_element": {"Ni 3d": 0.56, "P 3p": 0.33}}, "structure": {"cell": {"a": 5.691, "c": 4.136}, "sites": [["Li", "4g", 0.1725, 0.6725, 0], ["Ni", "2b", 0, 0, 0.5], ["P", "4h", 0.3615, 0.8615, 0.5]], "relaxed_in": "r²SCAN", "starting_structure": "a calculated one from the Alexandria database"}, "ground_state": {"method": "r²SCAN", "program": "our DFT code", "energy_above_hull_meV_per_atom": 10, "magnetic_order": "none"}, "notes_on_the_results": {"notes": ["Within 1.5 eV of the Fermi level the density of states, per eV and atom and averaged over about 0.1 eV, is highest (0.33) at +0.40 eV. Within 1.5 eV of the Fermi level it is lowest (0.14) at +1.15 eV.", "The remaining notes are on the crystal's structure and ground state.", "The crystal lies 10 meV per atom above another structure of this formula, one from our own calculations in space group P2_1/c."]}, "run_times": {"this_property": ["Our DFT code, r²SCAN single point with density of states (10 atoms, 324 k-points, 2,304-point k-mesh for the density of states): 19 s on 16 vCPUs (AMD EPYC)."]}}